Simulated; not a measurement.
{"formula": "CsNaBi", "space_group": "P-1", "property": "refractive index and optical absorption", "method": {"name": "r²SCAN+rVV10 by independent particles, moved to HSE06's gap, without excitons, local fields, phonons or spin–orbit coupling", "program": "dft", "known_error": "In our test on PbTe, whose gap spin–orbit coupling nearly closes, this method falsely made it a solar cell of 28% efficiency."}, "notes": ["If p, d or f levels of Bi form a band edge, spin–orbit coupling mixes them, which can brighten a weak or forbidden transition, though not one that parity forbids, and can shrink the spread between polarisations.", "The onsets share the error of HSE06's gap. In our tests on 56 compounds of Tl, Pb or Bi, HSE06 without spin–orbit coupling missed the measured gap by 0.5 eV on average, and was usually too wide.", "Coordinates of k are in the reciprocal axes of the conventional cell.", "The remaining notes are on the crystal's structure and ground state.", "The ground state's two gaps alone don't show whether spin–orbit coupling has inverted the bands.", "Without spin–orbit coupling, the gap in r²SCAN+rVV10 of a compound of Pb, Bi or Po can be far wider than the real one, as it is in PbTe and Bi₂Te₃.", "With spin–orbit coupling a gap in r²SCAN+rVV10 is usually too narrow, unless the bands are inverted, so it needn't be nearer the real one than the gap without."], "caution": "Some of these results are doubtful; see the notes after them.", "structure": {"cell": {"a": 5.792, "b": 5.756, "c": 8.091, "alpha": 87.15, "beta": 77.34, "gamma": 74.35}, "sites": [["Cs", "2i", 0.212, 0.2588, 0.14], ["Na", "2i", 0.2262, 0.6848, 0.4755], ["Bi", "2i", 0.2956, 0.1446, 0.6505]], "relaxed_in": "r²SCAN+rVV10", "starting_structure": "a calculated one from the Alexandria database"}, "values": {"refractive_index_at_long_wavelengths": 2.91, "electronic_permittivity": 8.45, "refractive_index_at_589_nm": 2.96, "refractive_index_at_589_nm_by_polarisation": {"at 8° from a": 2.56, "at 41° from c": 2.83, "at 47° from b": 3.45}, "birefringence_at_long_wavelengths": 0.224, "birefringence_at_589_nm": 0.888, "abbe_number": null, "onset_of_direct_absorption_at_1_per_μm_eV": 0.79, "onset_above_band_gap_eV": 0.31, "onset_of_direct_absorption_at_10_per_μm_eV": 1.48, "direct_absorption_at_589_nm_per_μm": 7.2, "efficiency_of_an_ideal_solar_cell_0.5_μm_thick_by_direct_absorption_percent": 11.0}, "ground_state": {"method": "r²SCAN+rVV10", "program": "dft", "energy_above_hull_meV_per_atom": 50, "magnetic_order": "none"}, "notes_on_the_results": {"notes": ["Spin–orbit coupling takes much of HSE06's least direct gap, so this spectrum, which lacks it, may be far from the real one.", "Every transition is moved up by 0.19 eV, which makes the least direct gap 0.75 eV, as in HSE06. The band gap in HSE06 is 0.48 eV, and without phonons nothing is absorbed between the two.", "The transition across r²SCAN+rVV10's least direct gap, at a point near k = (−0.1, 0.1, 0.22), is weak: its Kane energy 2|p|²/m is 0.85 eV, as a mean over polarisations. The first transition at that point whose mean Kane energy is 1 eV or more lies 1.57 eV higher.", "Some polarisation reaches 1 per μm at 0.75 eV, and at 1.07 eV all of them do, a spread of 0.31 eV. The first polarisation lies at 28° from b and the last at 50° from c, 81° apart.", "Up to 8 eV, the mean ε₂, smoothed by 0.1 eV, has peaks of 4.2 at 1.6 eV and 15 at 3.3 eV.", "Light of 589 nm lies above the direct gap, so the index there is the real part of a complex one, which we haven't tested and which can change fast with the wavelength. The mean index rises by 0.8921 from 656 to 486 nm, for an Abbe number of 2.2, which doesn't count, since the crystal absorbs at or near those wavelengths.", "Sunlight (AM1.5G) offers 66.8 mA/cm² above the band gap of 0.48 eV, of which a film 500 nm thick on a mirror, with no reflection at its front, absorbs 55.2 by direct transitions. With only the radiative loss of a perfect absorber with that gap, a film's efficiency would be 11.0%.", "Spin–orbit coupling, which is left out, narrows the least direct gap by 0.35 eV, and may move the onsets by as much. The absorption at 589 nm could then be much stronger. A solar cell's efficiency could be far from this one.", "Spin–orbit coupling may invert these bands, which would make this spectrum's edge false."]}, "run_times": {"this_property": ["HSE06 single point with band energies, 3 runs (6 atoms, 75 k-points): from 33 s (bands at 9 k-points) to 35 s (bands at 14 k-points) on 16 vCPUs (Intel Xeon), summing to 1.7 min.", "r²SCAN+rVV10 single point with independent-particle optics (6 atoms, 140 k-points, 76 bands, k·p interpolation between the k-points): 49 s on 16 vCPUs (Intel Xeon).", "r²SCAN+rVV10 single point with independent-particle optics (6 atoms, 140 k-points, 1 k-point for the optics, 12 empty bands): 16 s on 16 vCPUs (Intel Xeon).", "Together these used 44 vCPU-minutes."]}}